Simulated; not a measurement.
{"formula": "RbTeF6", "space_group": "R-3m", "property": "orbital make-up of the electronic states", "method": {"name": "r²SCAN, with Löwdin's projections of the states", "program": "our DFT code", "known_error": "In our tests on 61 crystals, our DFT code and VASP agreed within 0.05 eV on a centre and 1 point on a share nine times in ten, but another choice of orbitals often changes a share by 10 to 60% of itself, and typically moves a centre by 0.1 eV, or by 0.3 for an early metal's d and 0.7 for a metal's p."}, "notes": ["Our DFT code projects the states on free atoms' orbitals, made orthogonal by Löwdin's method, and our own script averages over energy, so counts and shares are approximate.", "A shell's centre is the mean energy of the middle 80% of its filled states, over all its element's atoms, and its marks are the means around their 10% and 90% points. Its count includes its share of the bonds, so a formally empty shell has one too.", "What a shell has below the lowest energy that is counted, as in the 2s bands of N, O and F, is left out, so its count can be short.", "Energies are from the valence-band top, and states are counted down to −12 eV, or −17 for Rb 4p and Te 5s. A shell may have gaps between its marks, so its centre is a mean and needn't be a level. Weight in a distant band can pull a mark far out, and the centre too.", "The shares of the highest filled and the lowest empty state are means over any states that are degenerate with them. Those within 0.3 eV can differ, since a flatter band nearby can outweigh that state.", "The rest of the states lies in shells that aren't named, such as most elements' outer s, or in no orbital, as between the atoms. Most metals' empty p shells aren't projected on, so their neighbours' counts and shares take in part of that weight.", "These states are calculated without spin–orbit coupling, which would split Rb 4p and Te 5p.", "The remaining notes are on the crystal's structure and ground state.", "r²SCAN can choose the wrong magnetic order, or give one to a crystal that really has none."], "caution": "The crystal's structure or ground state is in some doubt; see the notes after the results.", "values": {"filled_shells": {"Rb 4p": {"electrons_per_atom": 6.0, "centre_eV": -9.46, "lower_mark_eV": -9.5, "upper_mark_eV": -9.1}, "Te 5s": {"electrons_per_atom": 1.3, "centre_eV": -9.32, "lower_mark_eV": -12.3, "upper_mark_eV": 0.0}, "Te 5p": {"electrons_per_atom": 1.2, "centre_eV": -7.45, "lower_mark_eV": -7.7, "upper_mark_eV": -7.0}, "F 2p": {"electrons_per_atom": 5.5, "centre_eV": -4.92, "lower_mark_eV": -7.2, "upper_mark_eV": -4.0}}, "shares_within_0.3_eV_of_the_valence_band_top_percent": {"F 2p": 58, "Te 5s": 37, "the rest": 5}, "shares_within_0.3_eV_of_the_conduction_band_bottom_percent": {"F 2p": 58, "Te 5s": 37, "the rest": 5}, "shares_of_the_highest_filled_state_percent": {"F 2p": 59, "Te 5s": 38, "the rest": 2}, "shares_of_the_lowest_empty_state_percent": {"F 2p": 56, "Te 5s": 34, "the rest": 10}}, "structure": {"cell": {"a": 7.854, "c": 7.779}, "sites": [["Rb", "3a", 0, 0, 0], ["Te", "3b", 0, 0, 0.5], ["F", "18h", 0.1155, 0.8845, 0.6505]], "relaxed_in": "r²SCAN", "starting_structure": "a calculated one from the Alexandria database"}, "ground_state": {"method": "r²SCAN", "program": "our DFT code", "energy_above_hull_meV_per_atom": 66, "magnetic_order": "antiferromagnetic"}, "notes_on_the_results": {"notes": ["The highest energy at which Rb 4p holds most of the states is −9.31 eV, and the next band begins 1.45 eV above that.", "The remaining notes are on the crystal's structure and ground state.", "The crystal's relaxation began in space group C2/m with 8 atoms in the primitive cell, and ended within 0.03 Å of the higher symmetry of space group R-3m.", "Each spin is spread over several atoms or lies between them. The spin density's absolute value adds up to 1.07 μB per formula unit, and the moments within atomic spheres, without their signs, to 0.82. The state that counts as parallel spins has a net moment of 1.00 μB per formula unit.", "Where a spin is spread over several atoms, as here, the gap in r²SCAN was typically about half of HSE06's in our tests.", "By the formula's charges, its Te has a partly filled s shell, so in the real crystal those ions may split into two valences, and have no moments. In our tests the lowest forms of BaBiO₃, SrBiO₃ and BiO₂ had two Bi sites and no moments."]}, "run_times": {"this_property": ["Our DFT code, r²SCAN single point with density of states (32 atoms, 75 k-points, 486-point k-mesh for the density of states, spin-polarised): 3.8 min on 16 vCPUs (Intel Xeon)."]}}